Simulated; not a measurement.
{"material": "Sc₃Si₅ on InAlP₂(110)", "family": "semiconductors under one contact", "design": {"semiconductor": "InAlP2", "face": "(110)", "contact": "Sc3Si5"}, "name": "Sc₃Si₅ on InAlP₂(110)", "semiconductor": "InAlP2", "semiconductor_face": "(110)", "contact": "Sc3Si5", "contact_structure": "AlB₂ type with ordered vacancies", "contact_space_group": "P-62m", "spin": "none, so any magnetic order is left out", "terminating_element": null, "segregated_element": null, "method": "Periodic cells of alternating semiconductor and contact, each with two interfaces and its own orientation of the contact, which takes the strain. The learned potential PET-MAD chose each cell's endings and arrangement. Our DFT code then relaxed all but the semiconductor's middle in r²SCAN (PAW, 480 eV). A barrier joins r²SCAN's Fermi level to the bulk's HSE06 band edges through the electrostatic potential in that middle, with spin–orbit coupling in the valence edge. It and the interface energy are means of the cell's two interfaces. The interface energy is against the bulk semiconductor and the strained contact, whose strain energy is the learned potential's, at the chemical potentials given, which are in the middle of any range that is left free, and against the pure element for any added atoms. That with no reservoir has each cell at the potentials that favour it least, of those that the two crystals allow with the difference between the two mixed elements held as given. A relaxation has settled once its forces are under 0.12 eV/Å and the next step promises under 0.03 eV, or once they are under 0.35 eV/Å and two steps have gained under 0.03 eV.", "check_against_measurements": {"summary": "The calculated electron barriers were compared with 84 published values, for cleanly laid metals and a few silicides on 16 semiconductors, and their difference between two semiconductors under one contact was 0.42 eV off (root mean square), or 0.38 eV without two partly finished cases. Diamond, SiC, GaN and ZnO were then set aside, as their barriers had been 0.6 to 1.2 eV off in separate checks of changing the contact, and on the other eleven it was 0.30 eV off, against 0.58 eV for predicting none, with barriers that were 0.16 eV too low on average, and nearly 0.4 eV on ZnS, ZnTe and CdTe. The difference between two contacts on one III–V crystal was worse than predicting none, and so was that between two nitrides or other such compounds on Si or Ge. On Ge, counting a later comparison, six of the seven contacts that were calculated under 0.35 eV measure 0.49 to 0.60. The ordered alloys, InAs, GaSb, AlSb, AlP, BP, BAs, BeTe, CdSe, the polar faces of CdS, compound contacts on any of these but Si and Ge, hole barriers, interface energies and the effect of changing the face are unchecked.", "properties": {"electron barrier": {"bar": "missed, with an error in a change of 0.42 eV, against a bar of 0.40 and 1.50 for predicting no change, once two partly finished cases are counted", "least_change_taken_as_resolved": "0.45 eV"}}, "failed": {"a barrier's change between two contacts on one III–V crystal": "an error in a change of 0.22 eV, against a bar of 0.40 and 0.17 for predicting no change", "a barrier's change between two nitrides or other such compounds on Si or Ge": "an error in a change of 0.36 eV, against a bar of 0.40 and 0.26 for predicting no change"}}, "notes": ["every interface is clean and at 0 K; the search lets the outer 3 to 4 Å of each crystal mix, which for a reactive metal can take up most or all of the contact, as that may be only 11 Å thick", "the search is short and can miss the lowest arrangement, and the barriers have no image lowering or band bending", "the k-mesh is shifted to leave out the zone's centre, so states at a band's very edge aren't sampled; a negative barrier means that the Fermi level lies in the band, and its size is rough", "VASP supplied the band edges' small steps from the k-mesh to the true extrema, and the spin–orbit shift", "the two mixed elements' chemical potentials differ as the energies of formation of InP and AlP do, or as nearly as the contact allows", "InAlP₂ is an ordered crystal, which stands for the alloy with equal parts"], "caution": "Some of these results are doubtful; see the notes after them.", "electron_barrier_eV": 0.81, "hole_barrier_eV": 1.42, "hse06_band_gap_eV": 2.23, "interface_energy_J_per_m2": -0.01, "interface_energy_with_no_reservoir_J_per_m2": 0.7, "values_are": "means over the cells", "cells_without_a_result": 0, "barrier_standard_error_eV": 0.14, "barrier_standard_error_is": "from the 0.14 eV by which such a contact's cells usually scatter", "chemical_potentials_against_the_elements_eV": {"In": -0.36, "Al": -1.1, "P": -0.36, "Sc": -0.86, "Si": -0.51}, "cells": [{"contact_face": "(11-20)", "contact_strains_percent": [4.3, 3.2], "area_angstrom2": 91.3, "formula": "Al24In25P51Sc32Si39", "electron_barrier_eV": 0.81, "hole_barrier_eV": 1.42, "interface_energy_J_per_m2": -0.01, "rough_electron_barriers_at_the_semiconductors_upper_and_lower_faces_from_the_field_in_its_middle_eV": [0.74, 0.89], "k_mesh": [4, 2, 1], "largest_force_eV_per_angstrom": 0.077, "relaxation_settled": true, "thickest_mixed_layer_angstrom": 0.0, "contact_atoms": 71, "contact_atoms_over_3.6_angstrom_from_the_semiconductors": 47, "structure_from_the_learned_potential": {"lattice_angstrom": [[8.024, 0.0, 0.0], [0.0, 11.384, 0.0], [1.993, -3.142, 39.479]], "species": ["Sc", "Sc", "Sc", "Sc", "Sc", "Sc", "Si", "Si", "Si", "Si", "Si", "Si", "Si", "Si", "Si", "Sc", "Sc", "Sc", "Sc", "Sc", "Sc", "P", "P", "P", "In", "P", "P", "Al", "P", "P", "Al", "Al", "Al", "In", "In", "In", "In", "P", "P", "P", "P", "Al", "P", "Al", "P", "Al", "P", "Al", "P", "In", "In", "In", "In", "P", "P", "P", "P", "Al", "P", "Al", "P", "Al", "P", "Al", "P", "In", "In", "In", "In", "P", "P", "P", "P", "Al", "P", "Al", "P", "Al", "P", "Al", "P", "In", "In", "In", "In", "P", "P", "P", "P", "Al", "P", "Al", "P", "Al", "P", "Al", "P", "P", "P", "P", "P", "In", "In", "In", "In", "Al", "Al", "Al", "Al", "P", "P", "P", "P", "P", "P", "P", "P", "In", "In", "Sc", "Sc", "In", "In", "Sc", "Sc", "Sc", "Sc", "Si", "Si", "Sc", "Sc", "Si", "Si", "Si", "Si", "Si", "Si", "Si", "Si", "Sc", "Sc", "Sc", "Sc", "Sc", "Sc", "Si", "Si", "Si", "Si", "Si", "Si", "Si", "Si", "Si", "Si", "Sc", "Sc", "Sc", "Sc", "Sc", "Sc", "Si", "Si", "Si", "Si", "Si", "Si", "Si", "Si", "Si", "Si"], "cartesian_positions_angstrom": [[1.991, 10.67, -15.939], [6.059, 10.669, -15.94], [2.033, 7.029, -15.674], [6.012, 7.031, -15.675], [1.984, 2.982, -15.688], [6.065, 2.98, -15.688], [4.027, 4.998, -15.202], [0.013, 5.065, -15.163], [0.015, 1.029, -14.587], [4.027, 0.631, -14.504], [4.025, 9.136, -14.532], [0.013, 9.25, -14.489], [0.009, 6.977, -13.664], [4.026, 2.958, -13.684], [4.022, 6.879, -13.618], [1.962, 5.163, -12.822], [6.083, 5.162, -12.827], [6.067, 0.89, -12.616], [1.98, 0.885, -12.616], [6.018, 8.714, -12.544], [2.031, 8.714, -12.545], [0.012, 10.452, -11.985], [4.024, 10.433, -11.969], [0.01, 3.817, -11.877], [4.016, 3.114, -11.089], [6.044, 6.96, -10.41], [1.99, 6.96, -10.411], [0.005, 5.537, -10.177], [5.893, 1.407, -9.988], [2.145, 1.403, -9.987], [4.017, 5.715, -10.041], [0.006, 11.534, -9.924], [4.021, 11.304, -9.792], [1.969, 8.405, -8.168], [6.06, 8.404, -8.169], [6.036, 2.934, -7.957], [1.997, 2.933, -7.958], [0.006, 4.463, -8.031], [0.003, 10.069, -8.038], [4.017, 4.475, -7.984], [4.017, 9.907, -7.92], [0.0, 0.0, -6.018], [6.018, 6.986, -6.018], [0.0, 5.692, -6.018], [6.018, 1.294, -6.018], [4.012, 0.0, -6.018], [2.006, 6.986, -6.018], [4.012, 5.692, -6.018], [2.006, 1.294, -6.018], [6.018, 8.538, -4.012], [6.018, 2.846, -4.012], [2.006, 8.538, -4.012], [2.006, 2.846, -4.012], [0.0, 10.09, -4.012], [0.0, 4.398, -4.012], [4.012, 10.09, -4.012], [4.012, 4.398, -4.012], [0.0, 0.0, -2.006], [6.018, 6.986, -2.006], [0.0, 5.692, -2.006], [6.018, 1.294, -2.006], [4.012, 0.0, -2.006], [2.006, 6.986, -2.006], [4.012, 5.692, -2.006], [2.006, 1.294, -2.006], [6.018, 8.538, 0.0], [6.018, 2.846, 0.0], [2.006, 8.538, 0.0], [2.006, 2.846, 0.0], [0.0, 10.09, 0.0], [0.0, 4.398, 0.0], [4.012, 10.09, 0.0], [4.012, 4.398, 0.0], [0.0, 0.0, 2.006], [6.018, 6.986, 2.006], [0.0, 5.692, 2.006], [6.018, 1.294, 2.006], [4.012, 0.0, 2.006], [2.006, 6.986, 2.006], [4.012, 5.692, 2.006], [2.006, 1.294, 2.006], [6.018, 8.538, 4.012], [6.018, 2.846, 4.012], [2.006, 8.538, 4.012], [2.006, 2.846, 4.012], [0.0, 10.09, 4.012], [0.0, 4.398, 4.012], [4.012, 10.09, 4.012], [4.012, 4.398, 4.012], [0.0, 0.0, 6.018], [6.018, 6.986, 6.018], [0.0, 5.692, 6.018], [6.018, 1.294, 6.018], [4.012, 0.0, 6.018], [2.006, 6.986, 6.018], [4.012, 5.692, 6.018], [2.006, 1.294, 6.018], [4.006, 10.053, 7.961], [-0.005, 10.053, 7.961], [-0.003, 4.38, 8.034], [4.008, 4.38, 8.035], [2.0, 8.521, 8.041], [6.012, 8.521, 8.04], [6.013, 2.834, 8.046], [2.001, 2.834, 8.046], [4.004, 11.415, 9.868], [-0.009, 11.415, 9.868], [-0.008, 5.662, 10.036], [4.004, 5.662, 10.036], [6.011, 6.956, 10.033], [1.999, 6.956, 10.033], [1.997, 1.329, 10.137], [6.009, 1.33, 10.137], [4.008, 10.004, 11.798], [-0.004, 10.003, 11.798], [-0.006, 4.673, 12.167], [4.006, 4.673, 12.166], [2.008, 8.18, 12.263], [6.018, 8.183, 12.261], [2.002, 11.502, 12.476], [6.015, 11.502, 12.476], [6.013, 3.12, 12.546], [2.001, 3.121, 12.543], [4.007, 9.495, 14.486], [-0.002, 9.495, 14.486], [-0.002, 5.607, 14.607], [4.012, 5.607, 14.607], [6.02, 7.513, 14.954], [2.008, 7.513, 14.96], [4.007, 1.874, 14.874], [-0.002, 1.874, 14.874], [6.016, 11.399, 15.236], [2.003, 11.398, 15.235], [6.018, 3.686, 15.452], [2.006, 3.69, 15.442], [6.013, 9.36, 16.467], [2.001, 9.362, 16.471], [2.002, 5.727, 16.593], [6.014, 5.727, 16.596], [0.001, 7.526, 17.578], [4.006, 7.527, 17.577], [4.007, 11.17, 17.507], [-0.004, 11.17, 17.508], [4.008, 3.871, 17.576], [0.0, 3.87, 17.575], [6.016, 1.819, 17.114], [2.005, 1.836, 17.122], [6.019, 5.942, 18.92], [2.008, 5.897, 18.918], [6.019, 9.093, 18.83], [2.007, 9.097, 18.838], [6.017, 3.53, 19.462], [2.005, 3.491, 19.461], [6.015, 11.489, 19.431], [2.003, 11.505, 19.416], [4.021, 1.816, 20.578], [-0.01, 1.816, 20.579], [4.014, 9.613, 20.664], [-0.007, 9.613, 20.664], [4.01, 5.382, 20.704], [0.001, 5.382, 20.704], [6.02, 7.532, 21.111], [2.009, 7.498, 21.094], [6.018, 0.321, 21.887], [2.007, 0.327, 21.839], [6.019, 3.317, 21.894], [2.008, 3.204, 21.98], [6.015, 9.411, 22.661], [2.004, 9.413, 22.607], [6.016, 5.645, 22.63], [2.005, 5.622, 22.654]]}, "structure_relaxed_in_r2scan": {"lattice_angstrom": [[8.024, 0.0, 0.0], [0.0, 11.384, 0.0], [1.993, -3.109, 39.532]], "species": ["Sc", "Sc", "Sc", "Sc", "Sc", "Sc", "Si", "Si", "Si", "Si", "Si", "Si", "Si", "Si", "Si", "Sc", "Sc", "Sc", "Sc", "Sc", "Sc", "P", "P", "P", "In", "P", "P", "Al", "P", "P", "Al", "Al", "Al", "In", "In", "In", "In", "P", "P", "P", "P", "Al", "P", "Al", "P", "Al", "P", "Al", "P", "In", "In", "In", "In", "P", "P", "P", "P", "Al", "P", "Al", "P", "Al", "P", "Al", "P", "In", "In", "In", "In", "P", "P", "P", "P", "Al", "P", "Al", "P", "Al", "P", "Al", "P", "In", "In", "In", "In", "P", "P", "P", "P", "Al", "P", "Al", "P", "Al", "P", "Al", "P", "P", "P", "P", "P", "In", "In", "In", "In", "Al", "Al", "Al", "Al", "P", "P", "P", "P", "P", "P", "P", "P", "In", "In", "Sc", "Sc", "In", "In", "Sc", "Sc", "Sc", "Sc", "Si", "Si", "Sc", "Sc", "Si", "Si", "Si", "Si", "Si", "Si", "Si", "Si", "Sc", "Sc", "Sc", "Sc", "Sc", "Sc", "Si", "Si", "Si", "Si", "Si", "Si", "Si", "Si", "Si", "Si", "Sc", "Sc", "Sc", "Sc", "Sc", "Sc", "Si", "Si", "Si", "Si", "Si", "Si", "Si", "Si", "Si", "Si"], "cartesian_positions_angstrom": [[1.994, 10.636, -16.023], [6.054, 10.636, -16.022], [2.031, 7.051, -15.675], [6.016, 7.051, -15.675], [1.995, 2.961, -15.72], [6.053, 2.961, -15.72], [4.024, 5.006, -15.16], [0.012, 5.039, -15.181], [0.012, 1.185, -14.563], [4.024, 0.686, -14.566], [4.024, 9.134, -14.565], [0.012, 9.162, -14.585], [0.011, 6.96, -13.654], [4.023, 2.983, -13.689], [4.023, 6.888, -13.587], [1.958, 5.163, -12.832], [6.088, 5.163, -12.833], [6.034, 0.865, -12.65], [2.012, 0.863, -12.65], [6.026, 8.687, -12.509], [2.019, 8.687, -12.509], [0.01, 10.431, -11.998], [4.023, 10.39, -11.968], [0.01, 3.838, -11.824], [4.021, 3.121, -11.102], [6.047, 6.954, -10.357], [1.993, 6.954, -10.357], [0.008, 5.541, -10.159], [5.9, 1.387, -9.991], [2.14, 1.387, -9.991], [4.02, 5.71, -10.018], [0.008, 11.525, -9.938], [4.02, 11.311, -9.798], [1.973, 8.423, -8.161], [6.059, 8.423, -8.161], [6.037, 2.918, -7.966], [1.996, 2.917, -7.967], [0.005, 4.451, -8.021], [0.004, 10.075, -8.037], [4.016, 4.45, -7.976], [4.016, 9.927, -7.924], [0.0, 0.0, -6.018], [6.018, 6.986, -6.018], [0.0, 5.692, -6.018], [6.018, 1.294, -6.018], [4.012, 0.0, -6.018], [2.006, 6.986, -6.018], [4.012, 5.692, -6.018], [2.006, 1.294, -6.018], [6.018, 8.538, -4.012], [6.018, 2.846, -4.012], [2.006, 8.538, -4.012], [2.006, 2.846, -4.012], [0.0, 10.09, -4.012], [0.0, 4.398, -4.012], [4.012, 10.09, -4.012], [4.012, 4.398, -4.012], [0.0, 0.0, -2.006], [6.018, 6.986, -2.006], [0.0, 5.692, -2.006], [6.018, 1.294, -2.006], [4.012, 0.0, -2.006], [2.006, 6.986, -2.006], [4.012, 5.692, -2.006], [2.006, 1.294, -2.006], [6.018, 8.538, 0.0], [6.018, 2.846, 0.0], [2.006, 8.538, 0.0], [2.006, 2.846, 0.0], [0.0, 10.09, 0.0], [0.0, 4.398, 0.0], [4.012, 10.09, 0.0], [4.012, 4.398, 0.0], [0.0, 0.0, 2.006], [6.018, 6.986, 2.006], [0.0, 5.692, 2.006], [6.018, 1.294, 2.006], [4.012, 0.0, 2.006], [2.006, 6.986, 2.006], [4.012, 5.692, 2.006], [2.006, 1.294, 2.006], [6.018, 8.538, 4.012], [6.018, 2.846, 4.012], [2.006, 8.538, 4.012], [2.006, 2.846, 4.012], [0.0, 10.09, 4.012], [0.0, 4.398, 4.012], [4.012, 10.09, 4.012], [4.012, 4.398, 4.012], [0.0, 0.0, 6.018], [6.018, 6.986, 6.018], [0.0, 5.692, 6.018], [6.018, 1.294, 6.018], [4.012, 0.0, 6.018], [2.006, 6.986, 6.018], [4.012, 5.692, 6.018], [2.006, 1.294, 6.018], [4.01, 10.055, 7.968], [-0.001, 10.055, 7.968], [-0.0, 4.395, 8.029], [4.011, 4.395, 8.029], [2.005, 8.517, 8.06], [6.016, 8.517, 8.059], [6.017, 2.857, 8.031], [2.005, 2.856, 8.031], [4.012, 11.424, 9.88], [-0.002, 11.422, 9.88], [-0.001, 5.665, 10.051], [4.01, 5.664, 10.05], [6.016, 6.958, 10.061], [2.005, 6.96, 10.066], [2.005, 1.339, 10.093], [6.017, 1.341, 10.092], [4.014, 9.998, 11.798], [-0.003, 9.997, 11.798], [0.0, 4.619, 12.143], [4.009, 4.619, 12.143], [2.008, 8.161, 12.305], [6.016, 8.159, 12.301], [2.005, 11.46, 12.437], [6.017, 11.466, 12.437], [6.017, 3.037, 12.468], [2.004, 3.03, 12.461], [4.011, 9.472, 14.468], [-0.001, 9.473, 14.468], [-0.005, 5.561, 14.586], [4.015, 5.561, 14.586], [6.017, 7.458, 15.052], [2.005, 7.46, 15.047], [4.008, 1.886, 14.764], [0.002, 1.886, 14.764], [6.017, 11.394, 15.206], [2.005, 11.395, 15.207], [6.017, 3.685, 15.387], [2.005, 3.687, 15.386], [6.017, 9.376, 16.464], [2.005, 9.375, 16.46], [2.005, 5.675, 16.624], [6.017, 5.671, 16.623], [-0.001, 7.494, 17.501], [4.011, 7.494, 17.5], [4.015, 11.138, 17.476], [-0.005, 11.138, 17.476], [4.014, 3.873, 17.577], [-0.004, 3.873, 17.577], [6.017, 1.801, 16.946], [2.005, 1.801, 16.951], [6.017, 5.909, 18.944], [2.005, 5.911, 18.953], [6.017, 9.094, 18.831], [2.005, 9.106, 18.826], [6.017, 3.499, 19.486], [2.005, 3.499, 19.487], [6.017, 11.471, 19.429], [2.005, 11.49, 19.406], [4.026, 1.789, 20.571], [-0.016, 1.789, 20.571], [4.006, 9.638, 20.67], [0.004, 9.638, 20.67], [4.016, 5.306, 20.742], [-0.005, 5.306, 20.743], [6.017, 7.5, 21.159], [2.006, 7.478, 21.157], [6.017, 0.287, 21.866], [2.005, 0.299, 21.829], [6.017, 3.322, 21.921], [2.005, 3.174, 21.994], [6.017, 9.404, 22.665], [2.005, 9.421, 22.673], [6.017, 5.631, 22.672], [2.005, 5.583, 22.656]]}}], "notes_on_the_results": {"notes": ["a negative interface energy may mean that the two crystals gain by reacting, or may come from where a free chemical potential was put in its range. The barrier is that of the arrangements found, and another search could give a different one", "the search could add or remove atoms at the chemical potentials given, as if from a reservoir, and the interface energy includes what that gained; had the two crystals been their only source, with pure elements left over or the alloy's proportions shifted, the same cells would give 0.70 J/m², or less if those elements reacted in turn"]}, "run_times": ["structure search with the learned potential PET-MAD, 3 runs (171 to 239 atoms): 908 to 1,379 s each on 16 vCPUs (AMD EPYC).", "r²SCAN relaxation in our DFT code (171 atoms): 227 s on 16 vCPUs (AMD EPYC).", "r²SCAN single point in our DFT code (171 atoms): 977 s on 16 vCPUs (Intel Xeon)."]}